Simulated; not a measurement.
{"title": "On ScF₃(100) at its fivefold site, SiCl₂(CH₃)₂ hands one Cl to one Sc atom, and leaves with one of the surface's halogen atoms", "sort": "barrier of a ligand exchange", "process": "A model of a step in thermal atomic layer etching. Materials and reagents are varied systematically, so this pair needn't be a known or workable etch.", "equation": "F* + SiCl₂(CH₃)₂ → Cl* + SiFCl(CH₃)₂", "notation": "A star marks what is bound to the surface. Each gas is the one written molecule, though some would condense or form dimers, as those of Al and Ga do strongly.", "surface": "ScF₃(100) at its fivefold site. The reacting atom is one of the top Sc atoms, chosen for its low coordination. It starts with 5 F as neighbours, of which no F is terminal. Only paths that hand the ligand to that atom were searched.", "series": [{"series": "On fluorides and fluorinated surfaces, SiCl₂(CH₃)₂ hands one Cl to a metal atom, and leaves with one of the surface's halogen atoms", "what_changes": "the surface", "here": "ScF₃(100) at its fivefold site"}, {"series": "On ScF₃(100) at its fivefold site, a reagent hands one Cl to one Sc atom, and leaves with one of the surface's halogen atoms", "what_changes": "the reagent", "here": "SiCl₂(CH₃)₂"}, {"series": "On ScF₃(100) at its fivefold site, a compound of Si hands one Cl to one Sc atom, and leaves with one of the surface's halogen atoms", "what_changes": "the ligands that stay", "here": "SiCl₂(CH₃)₂"}], "method": {"slab": "The slab was cut from the crystal, at r²SCAN+rVV10's lattice, as a stoichiometric and nonpolar one whose ending the learned potential PET-MAD chose. Both its sides were relaxed in r²SCAN+rVV10 before its lowest atoms were held. For this record DFT relaxed all but the 35 held atoms of the slab's 120 (Sc₃₀F₉₀), in a periodic cell of 12.72 by 12.72 Å at 90° (1.62 nm²) that is 30 Å high.", "dft": "Plane-wave PAW DFT, with a cutoff of 570 eV (around which the plane waves fade out), the Γ point alone, Gaussian smearing of 0.02 eV and a dipole correction. Each gas is one molecule in a box, at the same cutoff. Structures were converged on r²SCAN+rVV10's own forces, to 0.03 eV/Å unless a doubt says otherwise, by our optimiser, in which a learned potential only chooses the next point. Each energy is then a single point with a search for lower electronic states, magnetic ones included. The values in HSE06-D3(BJ), rev-vdW-DF2, RPBE and ωB97M-V are such single points on r²SCAN+rVV10's structures, and not those methods' own minima or saddles. RPBE has no dispersion term, so can put a state that dispersion binds, as it does a large adsorbed molecule, far too high.", "search": "Paths were searched with the potential PET-MAD (PET-MAD-S 1.6, learned from r²SCAN without spin), with D3(BJ) added. From 32 choices of reacting atoms it relaxed 298 poses with the bonds half made, tried to climb from 58 of them to saddles, and drove the bonds from 20 other starts, and found 32 paths, repeats included. The choices were of these sorts: Si goes to a bridging F of the same Sc atom; Si goes to a terminal F that isn't bonded to that Sc atom. 6 of the lowest paths were then tried in DFT. The record gives one that runs downhill from the gas if there is one, and otherwise the lowest, preferring those without side reactions. Each saddle has a negative curvature in DFT, and was followed down on both sides. A lower path, or another reaction altogether, may exist. Any barrier between the gas and the path's start wasn't searched for in DFT. Where a path's products lie above its saddle, it was ranked mostly by their energy in the potential. The potential also searched for deeper bound states, from about 30 starts in which the ligand had already passed.", "zero_point_terms": "They are harmonic, from the vibrations of 19 atoms at and around the reacting bonds, with all the others held.", "warnings": "The optimiser's points go through the program's interface for dynamics, which can warn of a trajectory's energy whenever the search jumps to an unrelated structure. A real change of electronic state at a given structure shows against its single point, and is then listed as a doubt."}, "known_errors": ["This sort missed our check against the temperatures at which chlorosilanes begin to exchange Cl for F on fluoride powders, which tests only an order. Over 14 cases, the path's highest point over the free reagent in r²SCAN+rVV10 put 16 of 22 like pairs (73%) in the measured order, where the mark was 75% and chance gives 50%. No other reagent or sort of surface was tested. Si(CH₃)₄, which doesn't react, lay above SiCl₄ on 5 of the 5 fluorides that have both values, where the mark was 5 of 6. No single step's measured barrier was found.", "A search with twice the effort and another seed led DFT to a highest saddle or a product over 0.1 eV lower in 8 of 28 repeated cases (by up to 1.19 eV), and to another sort of outcome in 3. On bare oxides alone, it found a lower one in 4 of 7. A finer k-mesh changed 14 cases' energies by 0.003 eV on average (0.4% of their mean size), and by at most 0.01.", "Molecules and crystals passed our check of the changes between like cases, against measured or tabulated enthalpies, which include the vibrations that these energies lack. r²SCAN+rVV10's mean errors, with their shares of the enthalpies' mean size, were 0.17 eV (5%) for 19 sublimations of halides, 0.10 eV (9%) for 13 gaseous dimers and adducts, 0.31 eV (33%) for 9 gas reactions that each exchange two to four F for Cl (half of it from InF₃ alone) and 0.33 eV (35%) for 4 reactions that form gaseous acetylacetonates. In the first two groups its values mostly lie above the enthalpies. On r²SCAN+rVV10's structures the four shares were 4, 8, 50 and 52% in HSE06-D3(BJ); 11, 10, 39 and 46% in rev-vdW-DF2; 43, 42, 41 and 53% in RPBE; 4, 5, 35 and 24% in ωB97M-V.", "Energies are electronic ones, extrapolated to no smearing, with no zero-point, thermal or entropy terms and no spin–orbit coupling. They hold for this slab and coverage, and the slab's size wasn't varied for this case."], "reacting_bonds": {"site_and_mechanism": "Si goes to a terminal F that isn't bonded to that Sc atom", "bonds_to_form": ["Cl122–Sc23", "Si121–F112"], "bonds_to_break": ["Si121–Cl122"]}, "outcome": "One saddle was found on the path. This path's largest rise is from the path's end to the products apart. Off this path, a larger rise is the leaving molecule's desorption (with any later settling of the surface), after the exchange, from the most strongly bound state that a separate search found.", "values": [{"quantity": "barrier", "definition": "The energy of the saddle less that of the adsorbed complex. The path itself starts 0.03 eV above the latter, and no barrier between those two was calculated.", "eV": {"r²SCAN+rVV10": 0.61, "HSE06-D3(BJ)": 0.69, "rev-vdW-DF2": 0.69, "RPBE": 1.09, "ωB97M-V": 0.57}, "agreement": "The slab's 4 methods with dispersion span 0.12 eV, or 20% of r²SCAN+rVV10's value.", "zero_point_term_to_add_eV": {"r²SCAN+rVV10": 0.04}}, {"quantity": "saddle's energy from the gas", "definition": "The energy of the saddle less that of the reactants apart. It's negative where the saddle lies below the gas's level.", "eV": {"r²SCAN+rVV10": -0.38, "HSE06-D3(BJ)": -0.29, "rev-vdW-DF2": -0.1, "RPBE": 1.14, "ωB97M-V": -0.41}, "agreement": "The slab's 4 methods with dispersion agree on the sign, and span 0.31 eV, or 82% of r²SCAN+rVV10's value. RPBE, without dispersion, has the opposite sign to r²SCAN+rVV10.", "zero_point_term_to_add_eV": {"r²SCAN+rVV10": 0.08}}, {"quantity": "reverse barrier", "definition": "The energy of the saddle less that of the path's end.", "eV": {"r²SCAN+rVV10": 0.74, "HSE06-D3(BJ)": 0.81, "rev-vdW-DF2": 0.76, "RPBE": 1.2, "ωB97M-V": 0.72}, "agreement": "The slab's 4 methods with dispersion span 0.09 eV, or 12% of r²SCAN+rVV10's value.", "zero_point_term_to_add_eV": {"r²SCAN+rVV10": 0.05}}, {"quantity": "largest rise", "definition": "Each method's own largest rise from one state to a later one, between the reactants and the products, among the path's states that it calculated. In r²SCAN+rVV10 it's from the path's end to the products apart.", "eV": {"r²SCAN+rVV10": 0.68, "HSE06-D3(BJ)": 0.77, "rev-vdW-DF2": 0.69, "RPBE": 1.14, "ωB97M-V": 0.67}, "agreement": "The slab's 4 methods with dispersion span 0.10 eV, or 15% of r²SCAN+rVV10's value.", "zero_point_term_to_add_eV": {"r²SCAN+rVV10": -0.02}}, {"quantity": "adsorption energy", "definition": "The energy of the adsorbed complex less that of the reactants apart. It's negative where the gas binds, before it reacts. Only places near the reacting sites were searched.", "eV": {"r²SCAN+rVV10": -0.98, "HSE06-D3(BJ)": -0.98, "rev-vdW-DF2": -0.8, "RPBE": 0.05, "ωB97M-V": -0.98}, "agreement": "The slab's 4 methods with dispersion agree on the sign, and span 0.18 eV, or 18% of r²SCAN+rVV10's value. RPBE, without dispersion, has the opposite sign to r²SCAN+rVV10.", "zero_point_term_to_add_eV": {"r²SCAN+rVV10": 0.04}}, {"quantity": "reaction energy", "definition": "The energy of the products apart less that of the reactants apart. It's negative where the step releases energy. The surface after was relaxed from this path's end, and may not be in its lowest form.", "eV": {"r²SCAN+rVV10": -0.43, "HSE06-D3(BJ)": -0.33, "rev-vdW-DF2": -0.29, "RPBE": -0.09, "ωB97M-V": -0.47}, "agreement": "The slab's 4 methods with dispersion agree on the sign, and span 0.18 eV, or 42% of r²SCAN+rVV10's value. RPBE, without dispersion, has the same sign as r²SCAN+rVV10.", "zero_point_term_to_add_eV": {"r²SCAN+rVV10": 0.01}}, {"quantity": "reaction energy before anything leaves", "definition": "The energy of the path's end less that of the reactants apart.", "eV": {"r²SCAN+rVV10": -1.11, "HSE06-D3(BJ)": -1.1, "rev-vdW-DF2": -0.86, "RPBE": -0.07, "ωB97M-V": -1.13}, "agreement": "The slab's 4 methods with dispersion agree on the sign, and span 0.27 eV, or 24% of r²SCAN+rVV10's value. RPBE, without dispersion, has the same sign as r²SCAN+rVV10.", "zero_point_term_to_add_eV": {"r²SCAN+rVV10": 0.03}}, {"quantity": "desorption energy of what leaves", "definition": "The energy of the products apart less that of the path's end. It includes the surface's relaxation afterwards, and no barrier to it was searched for.", "eV": {"r²SCAN+rVV10": 0.68, "HSE06-D3(BJ)": 0.77, "rev-vdW-DF2": 0.57, "RPBE": -0.02, "ωB97M-V": 0.67}, "agreement": "The slab's 4 methods with dispersion agree on the sign, and span 0.20 eV, or 29% of r²SCAN+rVV10's value.", "zero_point_term_to_add_eV": {"r²SCAN+rVV10": -0.02}}, {"quantity": "energy of the deepest bound state that a separate search found", "definition": "From the reactants apart. The potential proposed it, and DFT relaxed it. The way into it wasn't calculated. In it the exchange is done, and the molecule that is to leave is still adsorbed. It has the bonds Sc21–F112 2.15, Sc23–Cl122 2.66, Sc24–Cl122 2.53, F112–Si121 1.67, Si121–Cl123 2.04, Si121–C124 1.83 and Si121–C128 1.83 Å.", "eV": {"r²SCAN+rVV10": -1.58, "HSE06-D3(BJ)": -1.53, "rev-vdW-DF2": -1.3, "RPBE": -0.46, "ωB97M-V": -1.65}, "agreement": "The slab's 4 methods with dispersion agree on the sign, and span 0.35 eV, or 22% of r²SCAN+rVV10's value. RPBE, without dispersion, has the same sign as r²SCAN+rVV10."}, {"quantity": "rise from that state", "definition": "The energy of the leaving gas and the surface after the step, less that state's. It is the leaving molecule's desorption (with any later settling of the surface), after the exchange, from the most strongly bound state that a separate search found. It matters only if the molecule reaches that state. The other values count from the path's own states.", "eV": {"r²SCAN+rVV10": 1.15, "HSE06-D3(BJ)": 1.2, "rev-vdW-DF2": 1.0, "RPBE": 0.37, "ωB97M-V": 1.18}, "agreement": "The slab's 4 methods with dispersion span 0.20 eV, or 17% of r²SCAN+rVV10's value."}], "rate_constants": {"about": "log₁₀ of rates in s⁻¹ over one saddle at one site, by harmonic transition-state theory. Each takes its method's energies, and r²SCAN+rVV10's quantum vibrations of the atoms that the zero-point terms cover, with those under 50 cm⁻¹ raised to that. The spread is that of the methods with dispersion. It isn't the whole error, since tunnelling, other paths, anharmonic motion and the other atoms' entropy are left out. None is given where a barrier is too low for the theory, or from a molecule that the method binds by under 3kT. They haven't been checked against measurements, and aren't rates of growth or etching.", "tables": [{"of": "From the gas over the saddle. It's for a free site and an ideal gas at 1 Torr, and holds while adsorbed molecules mostly desorb again. None is given where they would mostly fill the site.", "rates": [{"celsius": 150, "log10_per_second": {"r²SCAN+rVV10": 2.0, "HSE06-D3(BJ)": 1.0, "rev-vdW-DF2": -1.2, "RPBE": -16.0, "ωB97M-V": 2.4}, "spread_in_decades": 3.6}, {"celsius": 250, "log10_per_second": {"r²SCAN+rVV10": 1.4, "HSE06-D3(BJ)": 0.6, "rev-vdW-DF2": -1.2, "RPBE": -13.2, "ωB97M-V": 1.7}, "spread_in_decades": 2.9}, {"celsius": 350, "log10_per_second": {"r²SCAN+rVV10": 1.0, "HSE06-D3(BJ)": 0.3, "rev-vdW-DF2": -1.2, "RPBE": -11.3, "ωB97M-V": 1.3}, "spread_in_decades": 2.5}]}, {"of": "From the adsorbed complex over the saddle. The molecule can desorb instead, so this doesn't rank gases by how readily they react.", "rates": [{"celsius": 150, "log10_per_second": {"r²SCAN+rVV10": 3.5, "HSE06-D3(BJ)": 2.6, "rev-vdW-DF2": 2.5, "RPBE": null, "ωB97M-V": 4.0}, "spread_in_decades": 1.5}, {"celsius": 250, "log10_per_second": {"r²SCAN+rVV10": 5.0, "HSE06-D3(BJ)": 4.2, "rev-vdW-DF2": 4.2, "RPBE": null, "ωB97M-V": 5.3}, "spread_in_decades": 1.1}, {"celsius": 350, "log10_per_second": {"r²SCAN+rVV10": 5.9, "HSE06-D3(BJ)": 5.3, "rev-vdW-DF2": 5.2, "RPBE": null, "ωB97M-V": 6.2}, "spread_in_decades": 1.0}]}, {"of": "Backwards from the path's end over the saddle. The molecule can desorb instead, so this doesn't rank gases by how readily they react.", "rates": [{"celsius": 150, "log10_per_second": {"r²SCAN+rVV10": 1.6, "HSE06-D3(BJ)": 0.7, "rev-vdW-DF2": 1.3, "RPBE": null, "ωB97M-V": 1.8}, "spread_in_decades": 1.1}, {"celsius": 250, "log10_per_second": {"r²SCAN+rVV10": 3.3, "HSE06-D3(BJ)": 2.6, "rev-vdW-DF2": 3.1, "RPBE": null, "ωB97M-V": 3.5}, "spread_in_decades": 0.9}, {"celsius": 350, "log10_per_second": {"r²SCAN+rVV10": 4.5, "HSE06-D3(BJ)": 3.9, "rev-vdW-DF2": 4.3, "RPBE": null, "ωB97M-V": 4.6}, "spread_in_decades": 0.7}]}]}, "states": {"about": "All of these are r²SCAN+rVV10's, unless a key names another method. An atom's number is its place in the cell, and a bonded neighbour is any atom within about 1.3 times the sum of the covalent radii, which at a saddle can be a mere contact. Energies count from the surface before the step, with any arriving gas far away. An imaginary wavenumber is from DFT's curvature along a direction that the optimiser's model gave, so its size is a lower limit. A slab's gap and edges are those of the whole thin slab at its k-points, surface states and underside included, so they aren't the material's own. Where a molecule has no bound empty level, its LUMO is a state of its box. The dipole is the whole cell's, and is positive where its positive end is on top.", "in_order": [{"state": "the surface before the step", "is": "a minimum", "bonded_neighbours_Å": {"Sc23": "F70 1.92, F97 1.98, F98 1.99, F99 1.99, F92 1.99", "F112": "Sc24 1.83"}, "bader_charges_e": {"Sc23": 2.27, "F112": -0.69}, "gap_eV": {"r²SCAN+rVV10": 5.96, "HSE06-D3(BJ)": 7.66}, "band_edges_from_the_vacuum_eV": {"r²SCAN+rVV10": {"highest_filled": -10.08, "lowest_empty": -4.12}, "HSE06-D3(BJ)": {"highest_filled": -11.18, "lowest_empty": -3.52}}, "dipole_e_Å": 0.01}, {"state": "the arriving gas", "is": "a molecule of SiC₂H₆Cl₂", "lengths_Å": {"Si121–Cl122": 2.06}, "bonded_neighbours_Å": {"Si121": "C124 1.85, C128 1.85, Cl122 2.06, Cl123 2.06", "Cl122": "Si121 2.06"}, "bader_charges_e": {"Si121": 2.97, "Cl122": -0.79}, "homo_lumo_gap_eV": {"r²SCAN+rVV10": 7.34, "HSE06-D3(BJ)": 7.61}}, {"state": "the adsorbed complex", "is": "a minimum off the path, the lowest that was found with the gas whole, which may lie at another site", "energy_eV": -0.98, "lengths_Å": {"Si121–Cl122": 2.14, "Cl122–Sc23": 2.66, "Si121–Sc23": 3.99}, "bonded_neighbours_Å": {"Sc23": "F70 1.97, F97 2.00, F99 2.00, F92 2.00, F98 2.02, Cl122 2.66", "Si121": "C124 1.84, C128 1.84, Cl123 2.04, Cl122 2.14", "Cl122": "Si121 2.14, Sc23 2.66"}, "bader_charges_e": {"Sc23": 2.26, "Si121": 2.94, "Cl122": -0.76, "sum over the atoms from the gas": 0.09}, "gap_eV": {"r²SCAN+rVV10": 4.49, "HSE06-D3(BJ)": 5.74}, "dipole_e_Å": 0.36}, {"state": "the path's start", "is": "a minimum", "energy_eV": -0.95, "lengths_Å": {"Cl122–Sc23": 2.66, "Si121–F112": 3.44, "Si121–Cl122": 2.14}}, {"state": "the saddle", "is": "a saddle", "energy_eV": -0.38, "lengths_Å": {"Cl122–Sc23": 2.53, "Si121–F112": 2.04, "Si121–Cl122": 2.42}, "angles_deg": {"Si121–Cl122–Sc23": 101, "Cl122–Si121–F112": 137}, "imaginary_wavenumber_per_cm": 117, "bonded_neighbours_Å": {"Sc23": "F97 1.99, F70 2.01, F98 2.01, F92 2.02, F99 2.07, Cl122 2.53", "F112": "Sc24 1.97, Si121 2.04", "Si121": "C124 1.86, C128 1.86, F112 2.04, Cl123 2.05, Cl122 2.42", "Cl122": "Si121 2.42, Sc23 2.53"}, "bader_charges_e": {"Sc23": 2.25, "F112": -0.8, "Si121": 2.89, "Cl122": -0.7}, "gap_eV": {"r²SCAN+rVV10": 4.14, "HSE06-D3(BJ)": 5.42}, "dipole_e_Å": 0.11}, {"state": "the path's end", "is": "a minimum", "energy_eV": -1.11, "lengths_Å": {"Cl122–Sc23": 2.36, "Si121–F112": 1.67, "Si121–Cl122": 3.7}, "bonded_neighbours_Å": {"Sc23": "F97 2.02, F98 2.03, F92 2.04, F70 2.07, F99 2.11, Cl122 2.36", "F112": "Si121 1.67, Sc24 2.12", "Si121": "F112 1.67, C128 1.83, C124 1.84, Cl123 2.05", "Cl122": "Sc23 2.36"}, "bader_charges_e": {"Sc23": 2.23, "F112": -0.87, "Si121": 3.04, "Cl122": -0.7}, "gap_eV": {"r²SCAN+rVV10": 3.94, "HSE06-D3(BJ)": 5.19}, "dipole_e_Å": 0.66}, {"state": "the surface after the step", "is": "a minimum", "lengths_Å": {"Cl122–Sc23": 2.66}, "bonded_neighbours_Å": {"Sc23": "F70 1.98, F98 2.00, F92 2.00, F97 2.05, F99 2.08, Cl122 2.66", "Cl122": "Sc24 2.51, Sc23 2.66"}, "bader_charges_e": {"Sc23": 2.26, "Cl122": -0.7}, "gap_eV": {"r²SCAN+rVV10": 4.98, "HSE06-D3(BJ)": 6.32}, "band_edges_from_the_vacuum_eV": {"r²SCAN+rVV10": {"highest_filled": -8.9, "lowest_empty": -3.92}, "HSE06-D3(BJ)": {"highest_filled": -9.6, "lowest_empty": -3.29}}, "dipole_e_Å": 0.19, "other_bonds_since_the_reactants": "Sc24–Cl122 formed"}, {"state": "the leaving gas", "is": "a molecule of SiC₂H₆ClF", "lengths_Å": {"Si121–F112": 1.6}, "bonded_neighbours_Å": {"F112": "Si121 1.60", "Si121": "F112 1.60, C124 1.84, C128 1.84, Cl123 2.06"}, "bader_charges_e": {"F112": -0.87, "Si121": 3.08}, "homo_lumo_gap_eV": {"r²SCAN+rVV10": 7.41, "HSE06-D3(BJ)": 7.7}}]}, "structures": {"about": "Positions in Å of the reacting groups and the atoms that hold them, with the vacuum along +z. The minima and saddles are r²SCAN+rVV10's. The slab is periodic in its plane, so two bonded atoms may be printed a cell apart.", "the path's start": "Sc23 8.92 1.29 16.00; Sc24 7.63 -2.56 16.35; F70 8.80 1.22 14.03; F92 10.81 0.61 15.99; F97 9.55 3.18 15.94; F98 7.02 1.87 16.16; F99 8.30 -0.61 16.31; F112 7.51 -2.68 18.19; Si121 8.58 0.17 19.80; Cl122 9.22 1.81 18.58; Cl123 8.82 0.85 21.71; C124 9.80 -1.17 19.47; H125 9.52 -2.07 20.03; H126 9.81 -1.42 18.41; H127 10.80 -0.84 19.76; C128 6.79 -0.04 19.44; H129 6.25 0.87 19.72; H130 6.64 -0.22 18.37; H131 6.40 -0.89 19.99", "the saddle": "Sc23 8.91 1.29 16.07; Sc24 7.62 -2.59 16.28; F70 8.84 1.26 14.06; F92 10.80 0.58 15.99; F97 9.54 3.18 16.01; F98 6.98 1.85 16.08; F99 8.27 -0.68 16.14; F112 7.64 -2.46 18.25; Si121 8.22 -0.76 19.20; Cl122 9.00 1.45 18.59; Cl123 8.14 -0.97 21.25; C124 9.93 -1.38 18.81; H125 10.00 -2.42 19.13; H126 10.16 -1.31 17.74; H127 10.66 -0.78 19.34; C128 6.50 -0.20 18.78; H129 6.29 0.74 19.30; H130 6.37 -0.03 17.72; H131 5.80 -0.97 19.12", "the path's end": "Sc23 8.91 1.25 16.09; Sc24 7.63 -2.54 16.13; F70 8.86 1.37 14.03; F92 10.83 0.60 15.86; F97 9.55 3.17 16.15; F98 6.99 1.89 16.05; F99 8.24 -0.72 15.77; F112 7.79 -2.32 18.24; Si121 8.59 -2.66 19.67; Cl122 8.91 0.80 18.42; Cl123 8.12 -4.64 19.92; C124 10.39 -2.48 19.36; H125 10.78 -3.36 18.83; H126 10.62 -1.57 18.81; H127 10.92 -2.44 20.32; C128 7.80 -1.61 20.94; H129 8.17 -1.88 21.93; H130 8.04 -0.56 20.74; H131 6.72 -1.74 20.93", "the deeper bound state": "Sc21 11.44 -3.90 15.98; Sc23 8.82 1.08 15.90; Sc24 7.70 -2.38 16.05; F70 8.92 1.56 13.98; F92 10.74 0.52 16.02; F97 9.47 2.97 16.30; F98 6.98 1.82 16.10; F99 8.23 -0.72 15.03; F112 11.64 -3.80 18.12; Si121 11.87 -3.44 19.73; Cl122 8.22 -0.65 17.83; Cl123 11.62 -5.25 20.63; C124 10.52 -2.28 20.16; H125 9.53 -2.70 19.95; H126 10.56 -2.03 21.22; H127 10.64 -1.35 19.59; C128 13.58 -2.81 19.90; H129 13.78 -2.60 20.95; H130 14.30 -3.54 19.54; H131 13.67 -1.88 19.34"}, "run_times": ["search for a molecule's low forms with the learned potential OrbMol-v2, 2 runs (11 atoms): 19 s each on 8 vCPUs (AMD EPYC).", "search for the step's paths with the learned potential PET-MAD and D3(BJ) (131 atoms): 5,565 s on 16 vCPUs (Intel Xeon).", "r²SCAN+rVV10 relaxation, with the learned potential PET-MAD choosing the steps, 13 runs (120 to 131 atoms): 58 to 328 s each on 16 vCPUs (AMD EPYC, Intel Xeon).", "r²SCAN+rVV10 single point, with a search for lower electronic states, 16 runs (120 to 131 atoms): 87 to 381 s each on 16 vCPUs (AMD EPYC, Intel Xeon).", "r²SCAN+rVV10 relaxation of a molecule in the DFT code, with the learned potential PET-MAD choosing the steps, 3 runs (11 atoms): 19 to 35 s each on 8 vCPUs (AMD EPYC, Intel Xeon).", "r²SCAN+rVV10 single point of a molecule in the DFT code, with a search for lower electronic states, 5 runs (11 atoms): 28 to 125 s each on 8 vCPUs (AMD EPYC, Intel Xeon).", "r²SCAN+rVV10 search for saddles and their ends in the DFT code, with the learned potential PET-MAD choosing the steps (131 atoms): 2,042 s on 16 vCPUs (AMD EPYC).", "rev-vdW-DF2 single point of a molecule in the DFT code, with a search for lower electronic states, 4 runs (11 atoms): 21 to 32 s each on 8 vCPUs (AMD EPYC).", "RPBE single point of a molecule in the DFT code, with a search for lower electronic states, 4 runs (11 atoms): 11 to 16 s each on 8 vCPUs (AMD EPYC).", "HSE06-D3(BJ) single point of a molecule in the DFT code, with a search for lower electronic states, 4 runs (11 atoms): 25 to 34 s each on 8 vCPUs (AMD EPYC).", "ωB97M-V single point of a molecule in the DFT code, with a search for lower electronic states, 2 runs (11 atoms): 68 to 112 s each on 8 vCPUs (AMD EPYC).", "rev-vdW-DF2 single point, with a search for lower electronic states, 4 runs (120 to 131 atoms): 55 to 143 s each on 16 vCPUs (AMD EPYC).", "RPBE single point, with a search for lower electronic states, 4 runs (120 to 131 atoms): 38 to 126 s each on 16 vCPUs (AMD EPYC, Intel Xeon).", "HSE06-D3(BJ) single point, with a search for lower electronic states (120 atoms): 1,115 s on 16 vCPUs (Intel Xeon).", "ωB97M-V single point, with a search for lower electronic states (120 atoms): 3,091 s on 16 vCPUs (Intel Xeon).", "rev-vdW-DF2 single points on 4 structures in the DFT code, with a search for lower electronic states (131 atoms): 279 s on 16 vCPUs (AMD EPYC).", "RPBE single points on 4 structures in the DFT code, with a search for lower electronic states (131 atoms): 365 s on 16 vCPUs (Intel Xeon).", "HSE06-D3(BJ) single points on 4 structures in the DFT code, with a search for lower electronic states (131 atoms): 2,058 s on 16 vCPUs (AMD EPYC).", "a run of the DFT code that needed more memory (131 atoms): 5,603 s on 16 vCPUs (Intel Xeon).", "ωB97M-V single points on 4 structures in the DFT code, with a search for lower electronic states (131 atoms): 11,132 s on 32 vCPUs (Intel Xeon).", "r²SCAN+rVV10 force constants by finite differences in the DFT code, 5 runs (120 to 131 atoms): 833 to 4,107 s each on 16 vCPUs (AMD EPYC, Intel Xeon, Intel Xeon 6975P-C).", "r²SCAN+rVV10 force constants by finite differences in the DFT code, 2 runs (11 atoms): 260 to 350 s each on 8 vCPUs (AMD EPYC).", "search for bound states with the learned potential PET-MAD and D3(BJ) (131 atoms): 350 s on 16 vCPUs (AMD EPYC).", "HSE06-D3(BJ) single point, with a search for lower electronic states, 2 runs (120 to 131 atoms): 22 to 24 s each on one H100.", "ωB97M-V single point, with a search for lower electronic states (131 atoms): 57 s on one H100.", "ωB97M-V single point, with a search for lower electronic states, 2 runs (120 atoms): 54 to 58 s each on one H200.", "search for low forms with the learned potential PET-MAD and D3(BJ) (120 atoms): 970 s on 16 vCPUs (AMD EPYC).", "HSE06-D3(BJ) single point, with a search for lower electronic states (120 atoms): 16 s on one H200.", "r²SCAN+rVV10 relaxation of a molecule in the DFT code, with the learned potential OrbMol-v2 choosing the steps, 2 runs (11 atoms): 19 to 20 s each on 16 vCPUs (AMD EPYC).", "a run of the DFT code that needed more memory, 2 runs (11 atoms): 52 to 53 s each on 8 vCPUs (AMD EPYC).", "ωB97M-V single point of a molecule in the DFT code, with a search for lower electronic states, 2 runs (11 atoms): 19 to 21 s each on one H200."]}